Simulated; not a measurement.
{"formula": "BiAl(BO3)2", "space_group": "C2", "property": "surface energy and band edges", "of": {"face": "(1 1 0)", "terminations": ["O, with Bi at 0.11 Å beneath it as cut", "B, with O at 0.28 Å beneath it as cut"]}, "method": {"name": "r²SCAN on a slab", "program": "dft"}, "notes": ["The cut breaks 3.2 B–O (1.40 Å) bonds per nm², besides 3.2 Bi–O (2.85 Å) contacts, for the two new faces together.", "The slab's two sides differ, so its energy and stress are their means, and any pair of numbers is in the order of the terminations.", "The slab is bare and stoichiometric. A learned potential (PET-OMat) chose its cut.", "The values leave out spin–orbit coupling.", "The remaining notes are on the crystal's structure and ground state.", "With spin–orbit coupling a gap in r²SCAN is usually too narrow, so it needn't be nearer the real one than the gap without."], "caution": "Some of these results are doubtful; see the notes after them.", "structure": {"cell": {"a": 7.521, "b": 5.416, "c": 6.883, "beta": 105.89}, "sites": [["Bi", "2a", 0, 0, 0], ["Al", "2b", 0, 0.7325, 0.5], ["B", "4c", 0.2474, 0.5785, 0.2807], ["O", "4c", 0.1011, 0.9245, 0.7102], ["O", "4c", 0.1571, 0.5525, 0.4228], ["O", "4c", 0.2059, 0.7332, 0.1169]], "relaxed_in": "r²SCAN", "starting_structure": "a calculated one, made by putting other elements into a structure from the Materials Project or the Crystallography Open Database and relaxing it with the learned potential PET-OMat", "slab": {"atoms": 50, "thickness_A": 21.7, "surface_cell": {"a": 4.63, "b": 6.88, "gamma": 102.8}}}, "values": {"mean_surface_energy_J_per_m2": null, "ionisation_energy_eV": null, "electron_affinity_eV": null}, "ground_state": {"method": "r²SCAN", "program": "dft", "energy_above_hull_meV_per_atom": 26, "magnetic_order": "none"}, "notes_on_the_results": {"notes": ["As cut, the slab has an electric field inside, from a polar cut or from charge that passes between its sides, and it wasn't relaxed. Another termination of this face needn't have one. Such a field tilts a slab's levels, and makes its energy depend on its thickness. So its figures are unreliable, and none is given as a value.", "The remaining notes are on the crystal's structure and ground state.", "Without spin–orbit coupling, a wide gap in r²SCAN of an oxide of Bi is typically within about 10% of the measured edge of absorption."], "on_the_method": {"known_error": "None applies, since it gives no value."}}, "run_times": {"this_property": ["The learned potential PET-OMat, first guess at the structure, which DFT may not use (10 atoms): 13 s on 4 vCPUs (Intel Xeon).", "The learned potential PET-OMat, screening and relaxations of candidate slabs, 5 runs (at most 128 atoms): from 2.3 min (1 face) to 7.7 min (12 faces) on 16 vCPUs, summing to 20 min.", "r²SCAN single point, 10 runs: from 11 s (60 atoms, 6 k-points, cell with vacuum) to 2.2 min (50 atoms, 96 k-points, cell with vacuum) on 16 vCPUs, summing to 6.4 min.", "r²SCAN single point, 4 runs: from 7 s (10 atoms, 90 k-points) to 57 s (60 atoms, 12 k-points, cell with vacuum) on 4 vCPUs, summing to 1.8 min.", "r²SCAN single point, 5 runs: from 7 s (10 atoms, 120 k-points) to 79 s (50 atoms, 12 k-points, cell with vacuum) on 4 vCPUs, summing to 2.0 min.", "r²SCAN relaxation in a fixed cell, 5 runs (cell with vacuum): from 23 s (50 atoms, 6 k-points, 8 steps) to 68 s (70 atoms, 6 k-points, 8 steps) on 16 vCPUs, summing to 3.2 min.", "r²SCAN single point with band energies, 3 runs (12 k-points, bands at 22 k-points, cell with vacuum): from 37 s to 2.0 min (both of those: 70 atoms) on 16 vCPUs, summing to 3.6 min.", "r²SCAN single point with band energies, 2 runs (10 atoms, 48 k-points, bands at 1 k-point): 4 s each on 4 vCPUs (AMD EPYC).", "HSE06 single point with band energies (10 atoms, 48 k-points, bands at 3 k-points): 8 s on 16 vCPUs (AMD EPYC).", "HSE06 single point, 3 runs (6 k-points, cell with vacuum): from 48 s (60 atoms) to 59 s (50 atoms) on 16 vCPUs (AMD EPYC), summing to 2.8 min.", "r²SCAN relaxation in a fixed cell (50 atoms, 6 k-points, cell with vacuum, 8 steps): 2.6 min on 4 vCPUs (Intel Xeon Platinum 8488C).", "Together these used 10 vCPU-hours.", "These runs were for 6 cuts of its faces together."]}}